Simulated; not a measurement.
{"material": "amorphous SiO₂/largely crystalline HfO₂ with an oxide layer of 50% Ac and 50% Sn", "family": "dipole layers between amorphous silica and largely crystalline hafnia", "design": {"dopant": "Ac", "codopant": "Sn", "share": 50}, "added_cations_1e14_per_cm2": {"Ac": 3.63, "Sn": 3.63}, "method": "Learned potentials made this structure. NEP89 quenched the two films, and PET-MAD relaxed them, and then, with every mass set to 25 u, melted the middle of the stack at 5000 K, held it at 3200 K for 4.5 ps, cooled it to 1400 K in 9 ps and then to 100 K, and relaxed it. r²SCAN at 500 eV (PAW, Γ point, dipole correction) then relaxed it for up to 12 steps, towards 0.12 eV/Å. Atoms tagged 0 stayed where the potentials put them, and those tagged 2 moved as one body. The undoped stacks' and crystalline oxides' values were calculated beforehand in the DFT code, with the same PAW files. A threshold shift is the vacuum step of a blank, which is the same stack with a layer of HfO₂, less this stack's.", "check_against_measurements": "This method missed its check: for six elements, differences between mean shifts were 0.32 V off, where 0.25 was allowed and predicting no change gives 0.44. That supports a large change's direction, and not its size. The other quantities are unchecked. No measured shift was compared for Ac. No measured shift was compared for Sn.", "limits": "There is no silicon channel, gate metal or fixed charge, and the layer was put at the interface by hand. The potentials have no explicit long-range electrostatics. PET-MAD's energies favour large dipoles more than r²SCAN's do, so it probably exaggerates differences between layers. The slab's free faces can set its gap. The melt's height is fixed by an assumed volume for each oxide, which the added thickness mostly repeats.", "note": "This is one small glass. Its step scatters from glass to glass by 0.6 to 1.2 V, depending on the layer, so only the mean of many is a prediction. A state's shares are as the DFT code divides it among the atoms, and another division would give other shares.", "zero_of_the_shifts": "The blank only adds HfO₂ to HfO₂, which should shift nothing, yet its vacuum step lies 0.26 ± 0.05 V from that of the stack with no layer, for an unknown cause. So the zero of these shifts is unsure by about that much, and those from the blank were mostly more negative than the measured ones.", "threshold_shift_of_all_cells_V": {"mean": -0.503, "standard_error": 0.077, "cells": 111, "mean_from_the_stack_with_no_layer": -0.244}, "r2SCAN": {"vacuum_step_hafnia_less_silica_eV": -1.139, "slab_gap_eV": 3.014, "highest_filled_state_shares": {"O": 0.95, "Si": 0.0, "Hf": 0.03, "Ac": 0.01, "Sn": 0.01}, "lowest_empty_state_shares": {"O": 0.56, "Si": 0.0, "Hf": 0.04, "Ac": 0.02, "Sn": 0.38}, "threshold_shift_V": -0.556, "largest_force_left_eV_per_angstrom": 0.111, "dopants": {"Ac": {"effective_coordination_number": 7.06, "oxygen_bond_angstrom": 2.598, "share_of_its_oxygens_on_Si": 0.35, "share_of_its_oxygens_on_Hf": 0.61}, "Sn": {"effective_coordination_number": 4.6, "oxygen_bond_angstrom": 1.997, "share_of_its_oxygens_on_Si": 0.29, "share_of_its_oxygens_on_Hf": 0.53}}, "Si_O_Si_bridges": 43, "oxygens_on_one_Si": 10, "O_O_bonds": 0}, "structure_from_the_learned_potentials": {"cell_angstrom": [10.5, 10.5, 30.0], "elements": "O O O O O Si Si O O O O O O O Si O O Si O O O Si Si Si Si O O Si O O O Si O Si O O O O O O O Si O O O Si O Si O O Si Si O O Si O Si O O Si Si O O O Si O Si O O Si O Si O O O O Hf Hf O Hf Hf O O O O O O O O Hf O O Hf Hf O Hf O Hf Hf O O O Hf O Hf Hf O Hf O Hf O O O O Hf O Hf Hf O Hf O Hf O Hf O O O O O O O O O O O O O O O Hf Hf Hf O O Ac O O O Sn Sn O O O O O Sn O Ac O Sn O Ac O Ac O O", "tags": "0001000011000001111000010111010011111001001001101011111011010011100111102112122122111112222121222111112112221121221212221112111222121122212121121111111111111111111111", "positions_angstrom": [[8.595, 2.858, 5.38], [7.49, 2.323, 7.69], [4.572, 2.184, 7.974], [0.75, 3.212, 17.266], [8.938, 7.068, 8.631], [7.246, 3.088, 6.281], [4.482, 1.883, 6.385], [7.182, 4.684, 6.563], [6.655, 3.676, 11.667], [4.551, 0.004, 9.859], [0.291, 10.341, 8.044], [3.583, 8.041, 5.928], [9.866, 8.601, 6.338], [5.073, 6.066, 6.492], [10.054, 2.414, 5.982], [8.97, 3.644, 12.526], [2.588, 6.702, 11.794], [4.132, 1.543, 9.379], [3.562, 5.072, 10.067], [5.875, 2.416, 5.701], [7.478, 7.368, 6.53], [3.532, 6.531, 6.532], [8.811, 2.454, 8.612], [6.429, 7.747, 12.052], [6.568, 6.095, 7.066], [8.677, 3.564, 9.754], [2.53, 1.128, 9.394], [5.676, 2.365, 11.722], [2.935, 6.519, 8.052], [5.171, 6.838, 11.566], [10.207, 0.818, 5.644], [3.209, 9.513, 6.515], [4.758, 2.375, 13.077], [0.724, 8.93, 11.288], [4.697, 3.888, 15.12], [4.081, 4.77, 12.672], [8.962, 1.124, 9.501], [2.65, 5.409, 5.718], [6.499, 6.269, 8.687], [4.71, 2.54, 10.477], [4.184, 0.282, 6.14], [2.167, 3.931, 6.259], [1.038, 5.694, 9.826], [8.343, 9.506, 8.157], [10.048, 2.59, 7.592], [7.725, 6.74, 9.696], [8.507, 9.874, 12.924], [9.527, 10.202, 9.054], [8.155, 5.677, 10.842], [0.786, 3.398, 5.556], [3.911, 5.838, 11.477], [3.871, 3.599, 13.756], [10.019, 9.515, 10.405], [2.12, 9.093, 10.473], [1.117, 6.119, 11.408], [2.064, 4.099, 7.894], [2.995, 10.029, 9.525], [0.841, 4.82, 12.263], [1.741, 9.798, 5.92], [8.19, 4.106, 11.189], [8.673, 8.107, 7.362], [3.147, 9.31, 8.118], [0.202, 7.427, 11.6], [6.018, 9.194, 12.679], [7.93, 6.866, 14.723], [3.262, 2.797, 5.854], [2.335, 5.307, 8.964], [7.268, 7.971, 10.664], [6.888, 0.728, 14.429], [6.992, 10.467, 13.002], [7.315, 5.522, 15.433], [0.245, 10.005, 6.454], [3.853, 2.768, 24.554], [5.566, 9.808, 17.113], [9.834, 4.274, 15.147], [1.411, 2.767, 24.614], [10.161, 7.551, 16.384], [2.56, 4.516, 24.188], [9.06, 8.016, 22.6], [6.174, 9.875, 19.35], [10.472, 6.266, 23.09], [9.101, 9.771, 24.55], [4.712, 6.206, 20.951], [1.242, 6.445, 16.959], [2.485, 9.691, 20.46], [10.249, 2.598, 20.94], [2.176, 1.127, 18.901], [9.1, 2.771, 24.552], [6.659, 2.768, 24.607], [2.559, 1.016, 24.188], [6.34, 1.019, 22.789], [10.16, 6.339, 20.836], [7.806, 4.518, 24.181], [3.729, 4.463, 20.419], [1.411, 9.765, 24.613], [10.474, 2.768, 23.084], [9.063, 1.025, 22.596], [0.994, 2.73, 19.291], [6.254, 2.746, 19.263], [4.814, 4.211, 18.674], [2.129, 4.598, 19.071], [10.101, 9.568, 15.718], [2.56, 8.015, 24.19], [8.123, 2.519, 16.477], [0.674, 6.186, 19.003], [5.222, 6.269, 23.08], [6.336, 4.519, 22.79], [7.807, 8.017, 24.182], [9.573, 6.909, 14.616], [8.857, 1.016, 20.486], [3.812, 1.019, 22.602], [10.327, 8.202, 18.703], [6.66, 6.269, 24.605], [3.853, 9.771, 24.559], [8.806, 8.138, 20.364], [3.811, 8.022, 22.603], [3.522, 1.03, 20.479], [7.809, 1.019, 24.179], [1.088, 1.017, 22.798], [10.475, 9.766, 23.083], [7.579, 4.184, 18.566], [8.627, 4.645, 20.496], [2.501, 2.794, 20.748], [5.222, 2.768, 23.081], [10.072, 4.38, 19.122], [4.887, 8.185, 18.971], [7.67, 6.383, 20.252], [1.086, 4.519, 22.802], [1.413, 6.266, 24.62], [3.856, 6.269, 24.556], [10.218, 9.766, 20.861], [6.661, 9.769, 24.608], [7.649, 9.81, 20.825], [4.942, 9.801, 20.989], [9.058, 4.524, 22.597], [3.809, 4.522, 22.6], [9.101, 6.268, 24.561], [10.123, 0.928, 18.847], [1.088, 8.013, 22.801], [3.704, 8.006, 20.59], [5.222, 9.769, 23.084], [9.404, 3.97, 17.062], [2.253, 6.997, 19.828], [6.338, 8.019, 22.791], [7.2, 3.331, 14.474], [2.312, 3.41, 14.205], [1.026, 9.707, 12.673], [2.104, 9.164, 17.45], [10.159, 10.308, 13.882], [3.963, 8.643, 17.194], [4.949, 1.092, 19.082], [7.223, 6.984, 13.26], [4.273, 6.804, 16.606], [7.418, 1.016, 18.867], [6.65, 1.091, 11.85], [0.295, 3.552, 13.617], [9.233, 6.113, 17.456], [7.847, 10.5, 16.552], [5.025, 2.882, 20.929], [1.019, 9.895, 19.071], [7.67, 2.803, 20.726], [6.639, 6.405, 17.818], [7.723, 8.021, 15.872], [2.96, 4.685, 16.699], [10.255, 1.718, 14.099], [7.649, 8.588, 18.654]]}, "structure_after_r2SCAN": {"cell_angstrom": [10.5, 10.5, 30.0], "elements": "O O O O O Si Si O O O O O O O Si O O Si O O O Si Si Si Si O O Si O O O Si O Si O O O O O O O Si O O O Si O Si O O Si Si O O Si O Si O O Si Si O O O Si O Si O O Si O Si O O O O Hf Hf O Hf Hf O O O O O O O O Hf O O Hf Hf O Hf O Hf Hf O O O Hf O Hf Hf O Hf O Hf O O O O Hf O Hf Hf O Hf O Hf O Hf O O O O O O O O O O O O O O O Hf Hf Hf O O Ac O O O Sn Sn O O O O O Sn O Ac O Sn O Ac O Ac O O", "tags": "0001000011000001111000010111010011111001001001101011111011010011100111102112122122111112222121222111112112221121221212221112111222121122212121121111111111111111111111", "positions_angstrom": [[8.595, 2.858, 5.38], [7.49, 2.323, 7.69], [4.572, 2.184, 7.974], [0.373, 3.5, 17.237], [8.938, 7.068, 8.631], [7.246, 3.088, 6.281], [4.482, 1.883, 6.385], [7.182, 4.684, 6.563], [6.503, 3.77, 11.52], [4.47, 0.06, 9.876], [0.291, 10.341, 8.044], [3.583, 8.041, 5.928], [9.866, 8.601, 6.338], [5.073, 6.066, 6.492], [10.054, 2.414, 5.982], [8.811, 3.625, 12.478], [2.474, 6.718, 11.8], [4.032, 1.576, 9.362], [3.529, 5.122, 10.093], [5.875, 2.416, 5.701], [7.478, 7.368, 6.53], [3.532, 6.531, 6.532], [8.811, 2.454, 8.612], [6.354, 7.846, 12.013], [6.568, 6.095, 7.066], [8.626, 3.593, 9.715], [2.444, 1.127, 9.297], [5.491, 2.493, 11.681], [2.935, 6.519, 8.052], [5.069, 6.977, 11.517], [10.207, 0.818, 5.644], [3.209, 9.513, 6.515], [4.63, 2.535, 13.078], [0.672, 8.936, 11.312], [4.521, 4.033, 15.164], [4.07, 4.922, 12.713], [8.975, 1.133, 9.502], [2.65, 5.409, 5.718], [6.499, 6.269, 8.687], [4.438, 2.614, 10.496], [4.184, 0.282, 6.14], [2.167, 3.931, 6.259], [1.011, 5.727, 9.763], [8.343, 9.506, 8.157], [10.048, 2.59, 7.592], [7.711, 6.769, 9.697], [8.419, 10.088, 12.716], [9.527, 10.202, 9.054], [8.125, 5.707, 10.841], [0.786, 3.398, 5.556], [3.846, 5.934, 11.484], [3.737, 3.757, 13.784], [9.994, 9.524, 10.402], [2.076, 9.139, 10.504], [1.021, 6.13, 11.351], [2.064, 4.099, 7.894], [2.935, 10.045, 9.512], [0.675, 4.804, 12.135], [1.741, 9.798, 5.92], [8.081, 4.124, 11.134], [8.673, 8.107, 7.362], [3.147, 9.31, 8.118], [0.114, 7.434, 11.556], [5.947, 9.305, 12.607], [7.789, 7.039, 14.732], [3.262, 2.797, 5.854], [2.335, 5.307, 8.964], [7.231, 8.01, 10.638], [6.818, 0.856, 14.335], [6.889, 10.61, 12.902], [7.228, 5.682, 15.475], [0.245, 10.005, 6.454], [3.379, 3.052, 24.509], [5.192, 10.069, 17.067], [9.59, 4.433, 15.032], [0.938, 3.052, 24.57], [9.971, 7.849, 16.398], [2.087, 4.801, 24.144], [8.587, 8.301, 22.555], [5.733, 10.165, 19.289], [9.998, 6.55, 23.045], [8.628, 10.056, 24.506], [4.275, 6.486, 20.919], [0.996, 6.709, 16.984], [2.054, 9.968, 20.41], [9.811, 2.857, 20.896], [1.741, 1.398, 18.866], [8.627, 3.055, 24.508], [6.186, 3.053, 24.562], [2.086, 1.301, 24.143], [5.867, 1.304, 22.744], [9.708, 6.606, 20.79], [7.333, 4.803, 24.137], [3.302, 4.748, 20.376], [0.937, 10.049, 24.568], [10.0, 3.053, 23.039], [8.59, 1.309, 22.552], [0.573, 3.016, 19.262], [5.833, 3.043, 19.216], [4.363, 4.47, 18.633], [1.705, 4.876, 19.054], [9.844, 9.816, 15.666], [2.086, 8.3, 24.145], [7.832, 2.783, 16.45], [0.271, 6.422, 18.971], [4.748, 6.553, 23.035], [5.863, 4.804, 22.746], [7.334, 8.302, 24.137], [9.425, 7.133, 14.639], [8.412, 1.299, 20.434], [3.339, 1.304, 22.558], [9.957, 8.5, 18.641], [6.187, 6.554, 24.561], [3.38, 10.056, 24.515], [8.378, 8.432, 20.315], [3.338, 8.307, 22.558], [3.096, 1.309, 20.433], [7.336, 1.304, 24.135], [0.615, 1.302, 22.754], [10.002, 10.051, 23.039], [7.149, 4.501, 18.534], [8.18, 4.942, 20.425], [2.071, 3.07, 20.704], [4.749, 3.053, 23.036], [9.644, 4.621, 19.083], [4.449, 8.469, 18.915], [7.24, 6.695, 20.195], [0.613, 4.804, 22.758], [0.939, 6.55, 24.576], [3.382, 6.553, 24.512], [9.781, 10.049, 20.826], [6.187, 10.054, 24.563], [7.205, 10.095, 20.781], [4.505, 10.089, 20.942], [8.584, 4.809, 22.553], [3.335, 4.807, 22.555], [8.628, 6.552, 24.517], [9.679, 1.167, 18.784], [0.615, 8.297, 22.756], [3.273, 8.279, 20.539], [4.748, 10.054, 23.04], [9.054, 4.29, 16.964], [1.791, 7.274, 19.878], [5.864, 8.304, 22.746], [6.987, 3.514, 14.385], [2.16, 3.635, 14.175], [0.9, 9.676, 12.727], [1.715, 9.429, 17.384], [9.992, 10.434, 13.812], [3.579, 8.906, 17.108], [4.51, 1.382, 19.031], [7.102, 7.078, 13.246], [3.962, 7.088, 16.509], [6.984, 1.315, 18.833], [6.46, 1.217, 11.768], [0.127, 3.656, 13.587], [8.99, 6.415, 17.468], [7.61, 10.74, 16.583], [4.589, 3.164, 20.889], [0.608, 10.176, 19.022], [7.228, 3.097, 20.689], [6.311, 6.744, 17.716], [7.491, 8.227, 15.818], [2.658, 4.898, 16.671], [10.328, 1.799, 14.059], [7.266, 8.904, 18.604]]}, "run_times": ["melt and quench of 2 cells with the learned potential PET-MAD, 64 runs (166 atoms): 2,729 to 7,114 s each on 4 vCPUs (AMD EPYC, Intel Xeon).", "r²SCAN relaxation, 127 runs (166 atoms): 375 to 3,554 s each on 16 vCPUs (AMD EPYC, Intel Xeon).", "HSE06 single point, 3 runs (166 atoms): 745 to 1,917 s each on 16 vCPUs (AMD EPYC, Intel Xeon)."]}